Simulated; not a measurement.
{"formula": "ScFeRh2", "space_group": "P4/mmm", "property": "magnetocrystalline anisotropy and orbital moments", "method": {"name": "r²SCAN with spin–orbit coupling, in the projected form, by second variation, summed by tetrahedra", "program": "dft", "known_error": "On 20 ferromagnetic metals in our tests, given their measured structures and orders, it had the measured easy direction for 16 and the anisotropy constant within a factor of two for 10, but another order can reverse its sign. r²SCAN has no unique form for spins that can tilt. On 60 random magnets with small cells, in the DFT code but with smearing, older PAW data and coarser k-meshes, the spin–orbit part in its multicollinear form, which we trust less, differed from the projected form's by a median of 21%, and had the other sign for 6. In the projected form, second variation came within 10% of self-consistent runs for 56 of the 58 of those that had both."}, "notes": ["These values belong to the calculated collinear order, which may well not be the real one, and another order would have others.", "The anisotropy is for 0 K, and includes the dipolar energy. We haven't tested the orbital moments against measurements.", "The remaining notes are on the crystal's structure and ground state.", "r²SCAN puts the magnetic metals Cr, Fe and Co too low in energy beside many of their compounds, so one that has been made can seem unstable, most of all where that element is among its competing phases.", "r²SCAN can give a metal moments that are too large, or that the real one lacks, and can choose the wrong order."], "caution": "The crystal's structure or ground state is in some doubt; see the notes after the results.", "values": {"anisotropy_constant_MJ_per_m3": -0.62, "anisotropy_energy_meV_per_magnetic_atom": -0.23, "easy_plane_at_right_angles_to": "c", "direction_is_clear_of_the_k_point_error": true, "orbital_moments_μB": {"spins along c": {"Fe": 0.049}, "spins along a": {"Fe": 0.06}}}, "structure": {"cell": {"a": 4.301, "c": 3.196}, "sites": [["Sc", "1a", 0, 0, 0], ["Fe", "1c", 0.5, 0.5, 0], ["Rh", "2e", 0, 0.5, 0.5]], "relaxed_in": "r²SCAN", "starting_structure": "a calculated one from the Alexandria database"}, "ground_state": {"method": "r²SCAN", "program": "dft", "energy_above_hull_meV_per_atom": 35, "magnetic_order": "antiferromagnetic", "kind_of_order_is_decided_in_this_method": false}, "notes_on_the_results": {"notes": ["In the calculated order, spins are parallel out to 3.20 Å, and opposed in all of the Fe–Fe pairs at 4.30 Å and in all at 5.36 Å. The real crystal's pattern can be another.", "Spin–orbit coupling is added to the collinear state by second variation. In r²SCAN the spin moments within atomic spheres are Fe ±3.48 μB.", "The spins lie in the plane at right angles to c. Along c they cost 0.229 meV per magnetic atom more, so K = −0.62 MJ/m³, to within about 0.03 from the k-points and how they are summed.", "In meV per magnetic atom, the energy along a less that along c is made of −0.275 from spin–orbit coupling in second variation with smearing, −0.022 from removing the smearing and +0.067 from the dipolar fields between the atoms (without a sample's shape). Half the change in each element's spin–orbit energy is Sc −0.005, Fe −0.227, Rh −0.030. That splits what two elements cause together equally between them, and would add up to the first part if second order were exact.", "Orbital moments are means over a site's atoms, projected on orthogonalised (Löwdin) atomic orbitals, in second variation, and positive where parallel to the atom's spin.", "The dipolar part is summed over the spin density of the run without spin–orbit coupling. It leaves out each atom's field on itself, taking an atom to be all the points that lie nearest to it.", "In its projected form, r²SCAN sees the spin density only along the direction that is being tested, so a tilt of the spins away from that direction has no exchange field.", "The finest k-mesh has 2,592 points. The directions' energies are summed on it by tetrahedra, which have no smearing but converge more slowly with the k-mesh. The density, the spin and orbital moments and the elements' shares have a Gaussian smearing of 0.1 eV. The PAW data and the cutoff, of 561 eV, are the defaults of the DFT code.", "The remaining notes are on the crystal's structure and ground state.", "The magnetic order is undecided, since the lowest states are too close to rank with confidence."]}, "run_times": {"this_property": ["r²SCAN single point (8 atoms, 324 k-points, spin-polarised): 12 s on 4 vCPUs (Intel Xeon).", "NumPy and SciPy, dipolar sum over the spin density: 3 s on 4 vCPUs (Intel Xeon).", "r²SCAN single point with force-theorem magnetic anisotropy, continued from the converged state (8 atoms, 324 k-points, 2,592-point k-mesh for the non-self-consistent bands, spin-polarised): 1.7 min on 4 vCPUs (Intel Xeon).", "Together these used 7.9 vCPU-minutes."]}}